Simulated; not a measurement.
{"step": "SiCl2* → SiCl* + Cl*", "face": "Cu(111)", "about": "Part of a network of reactions for the thermal atomic layer deposition of Cu on itself. The slab was cut from the crystal at rev-vdW-DF2's lattice (a = 3.608 Å), and is 6.2 Å thick, with its lowest 50% of atoms held. In rev-vdW-DF2's tests of this slab with Cl, CO and an adatom, a finer k-mesh than the energies' moved an energy of adsorption by up to 0.02 eV (1.4%), a wider cell (where the site was the same) by 0.03 eV (2.2%), and more held layers by 0.04 eV (3.0%), where the percentages are of those energies' mean size.", "method": "Plane-wave PAW DFT in our DFT code. rev-vdW-DF2 made the structures and vibrations, from starts that learned potentials proposed, and r²SCAN+rVV10, optB88-vdW and RPBE are single points on those structures. optB88-vdW is close kin to rev-vdW-DF2, so their agreement shows little, and RPBE has no dispersion, so it binds large fragments too weakly. A star marks what is adsorbed. Each fragment is alone in its cell on a clean face, where a film that grows is crowded and rough. Energies are electronic, with no zero-point energy unless they say so. The slab is Cu64, with its lowest 32 atoms held, in a cell of 0.90 nm² by 22.5 Å, with a dipole correction. Its k-mesh is 2×2 shifted for structures and 4×4 shifted for energies, which are extrapolated from a Gaussian smearing of 0.2 eV. Each energy had a search for lower electronic states. rev-vdW-DF2's also tested for a magnet, and the other methods have spin only where it found one. Wavenumbers are with the slab held still, so by the reduced mass the stretch of a bond to one of its atoms is too low, by up to about half where that atom is much the lighter. Reactants and products are each at their lowest found, and apart, from runs that aren't among those timed here. Free molecules and solids were relaxed in rev-vdW-DF2 too, in cells and meshes of their own, and each method has one cutoff for them and the slab. Atoms count as bonded within 1.22 times the sum of their covalent radii plus 0.1 Å, and hollows of different stacking aren't told apart.", "search": "The learned potential PET-MAD began 18 scans and 40 guesses with the bonds half made, and refined the lowest, which it also tried at 24 other places. Another learned potential climbed from 32 copies of the lowest tops. DFT tried 3 of the lowest paths, and a lower one may exist. Moves between sites and conformers are taken to be faster than the step. One calculator jumped between all these structures, which is the likely cause of any warning on its trajectory's energy.", "known_errors": ["Against 15 barriers of small molecules on Ru, Rh, Ir and NiAl, derived from measurements (three are those of functionals that match molecular beams, one of them RPBE), the mean absolute error was 0.41 eV (46% of the mean size) in rev-vdW-DF2, 0.50 (55%) in r²SCAN+rVV10, 0.35 (39%) in optB88-vdW and 0.16 (18%) in RPBE. On average rev-vdW-DF2 put the 7 from the gas 0.56 eV (77%) too low, the 5 splittings on the surface 0.29 eV (31%) too low and the 3 recombinations 0.28 eV (22%) too high. In rev-vdW-DF2, 29 differences between them of over 0.2 eV (0.87 on average) were 58% off, and 86% had the right sign. So rev-vdW-DF2 missed our pass mark (0.2 eV and 25%, with differences under 50% off and 85% right in sign). RPBE met it. Trends between faces are barely tested. No measured case had a halogen, a precursor or a large ligand, or was on Mo or a silicide.", "A random 162 steps were searched again on PET-MAD alone, about three times as hard and from another seed. In rev-vdW-DF2 its top was over 0.1 eV lower (about 14% of a typical barrier) in 24, and that much higher in 11. Only 10 of the lower ones were converged saddles that lead to the products, and those were at most 0.5 eV lower.", "As a test of the program alone, VASP made r²SCAN+rVV10 single points on the same structures for 1099 steps of smaller fragments without spin. Its barriers differed from our DFT code's by a mean 0.004 eV (0.6% of their mean size), and by at most 0.03."], "outcome": "The top is a saddle that was converged on DFT's forces, with a negative curvature along its mode. DFT relaxations from its two sides gave the structures before and after it. Those could stop at 0.05 eV/Å, so either may be a shelf and no true minimum.", "top_above_the_reactants_eV": {"rev-vdW-DF2": 0.32, "r²SCAN+rVV10": 0.26, "optB88-vdW": 0.36, "RPBE": 0.49, "range": "0.23 eV, 64% of their mean size (0.10 eV without RPBE)"}, "top_above_the_free_molecule_eV": {"rev-vdW-DF2": -1.56, "r²SCAN+rVV10": -2.11, "optB88-vdW": -1.49, "RPBE": -0.7, "range": "1.41 eV, 96% of their mean size (0.62 eV without RPBE)", "signs": "agree"}, "reaction_energy_eV": {"rev-vdW-DF2": -0.07, "r²SCAN+rVV10": -0.28, "optB88-vdW": -0.01, "RPBE": 0.11, "range": "0.39 eV, 332% of their mean size (0.27 eV without RPBE)", "signs": "differ, but only by RPBE's"}, "rates": {"about": "By transition-state theory, at kT/h over the highest in free energy of the top and the two sides, with no tunnelling, diffusion or count of equivalent paths. Where two fragments meet, a constant is per site, and is to be multiplied by both coverages. The adsorbate's atoms vibrate harmonically on a rigid slab, with imaginary modes and those under 50 cm⁻¹ raised to that, which understates the entropy of what is loosely bound.", "°C": [200, 300, 400], "forward": {"rev-vdW-DF2_zero_point_change_to_the_top_eV": -0.02, "rev-vdW-DF2_prefactor_over_the_top_at_300_°C_per_s": "2.9e+12", "log10_rate_constant_per_s": {"rev-vdW-DF2": [9.3, 9.8, 10.2], "r²SCAN+rVV10": [9.9, 10.4, 10.7], "optB88-vdW": [8.8, 9.5, 9.9], "RPBE": [7.4, 8.3, 8.9], "range": [2.5, 2.1, 1.8], "range_without_RPBE": [1.1, 0.9, 0.8]}}, "backward": {"rev-vdW-DF2_zero_point_change_to_the_top_eV": -0.02, "rev-vdW-DF2_prefactor_over_the_top_at_300_°C_per_s": "6.8e+12", "log10_rate_constant_per_s": {"rev-vdW-DF2": [8.9, 9.6, 10.1], "r²SCAN+rVV10": [7.2, 8.2, 8.9], "optB88-vdW": [9.0, 9.7, 10.2], "RPBE": [8.9, 9.6, 10.1], "range": [1.8, 1.5, 1.3], "range_without_RPBE": [1.8, 1.5, 1.3]}}, "from_the_gas": {"about": "Of an ideal gas that is trapped at every collision, and then either leaves or takes this step, on 15 sites a nm².", "collisions_per_site_and_s_at_10_Pa": [8100.0, 7400.0, 6800.0], "log10_chance_per_collision": {"rev-vdW-DF2": [0.0, 0.0, 0.0], "r²SCAN+rVV10": [0.0, 0.0, 0.0], "optB88-vdW": [0.0, 0.0, 0.0], "RPBE": [0.0, 0.0, 0.0], "range": [0.0, 0.0, 0.0], "range_without_RPBE": [0.0, 0.0, 0.0]}}}, "in_rev-vdW-DF2": {"apart": {"SiCl2*": "Si to 3 Cu", "Cl*": "Cl to 3 Cu", "SiCl*": "Si to 3 Cu"}, "along_the_path": {"before": {"eV_against_the_top_on_the_structures_mesh": -0.36, "parting_Si2–Cl3_Å": 2.09, "bonded": "Si to 3 Cu"}, "top": {"eV_against_the_top_on_the_structures_mesh": 0.0, "parting_Si2–Cl3_Å": 2.69, "bonded": "Si to 3 Cu; Cl to 2 Cu"}, "after": {"eV_against_the_top_on_the_structures_mesh": -0.37, "parting_Si2–Cl3_Å": 4.22, "bonded": "Si to 3 Cu; Cl to 3 Cu"}}, "at_the_top": {"bonds_to_the_slab_Å": {"Si2–Cu(s)": [2.25, 2.34, 2.35], "Cl3–Cu(s)": [2.44, 2.55]}, "own_bonds_Å": {"Cl1–Si2": 2.06, "Si2–Cl3": 2.69}, "bader_charge_e": -0.17, "bader_charges_e": {"Cl1": -0.7, "Si2": 1.06, "Cl3": -0.53}, "work_function_eV": {"clean": 5.02, "with_it": 5.14}, "d_band_centre_of_the_bonded_atoms_when_clean_eV": -2.44, "largest_move_of_a_slab_atom_Å": 0.12, "wavenumbers_cm-1": "108i 39 48 68 95 176 181 205 558", "structure_Å": "Cl1 0.00 0.00 3.73; Si2 -0.44 -0.11 1.72; Cl3 -3.09 -0.18 2.13; Cu(s) -0.36 -1.54 -0.01; Cu(s) -1.63 0.88 -0.03; Cu(s) 0.90 0.82 0.03; Cu(s) -2.93 -1.47 0.06; Cu(s) -4.22 0.79 0.05"}}, "notes": ["No barrier was sought between the gas and its adsorbed state."], "run_times": ["a search for a fragment's poses with the learned potential PET-MAD (67 atoms): 609 s on 16 vCPUs (Intel Xeon).", "a search for a step's saddles with the learned potential PET-MAD (67 atoms): 748 s on 16 vCPUs (Intel Xeon).", "rev-vdW-DF2 search for a saddle and its ends in our DFT code, with the learned potential PET-MAD choosing the steps (67 atoms): 1,331 s on 16 vCPUs (Intel Xeon).", "rev-vdW-DF2 relaxation of a slab in our DFT code (64 atoms): 33 s on 16 vCPUs (AMD EPYC).", "rev-vdW-DF2 single point on a slab in our DFT code, with a search for lower electronic states, 3 runs (64 to 67 atoms): 61 to 497 s each on 16 vCPUs (AMD EPYC, Intel Xeon).", "r²SCAN+rVV10 single point on a slab in our DFT code, with a search for lower electronic states, 2 runs (64 to 67 atoms): 156 to 281 s each on 16 vCPUs (AMD EPYC, Intel Xeon).", "optB88-vdW single point on a slab in our DFT code, with a search for lower electronic states, 2 runs (64 to 67 atoms): 51 to 121 s each on 16 vCPUs (AMD EPYC, Intel Xeon).", "RPBE single point on a slab in our DFT code, with a search for lower electronic states, 2 runs (64 to 67 atoms): 40 to 42 s each on 16 vCPUs (AMD EPYC).", "searches for saddles and their ends with a learned potential, and not DFT (67 atoms): 42 s on one shared H100.", "rev-vdW-DF2 force constants of an adsorbate by finite differences in our DFT code (67 atoms): 229 s on 16 vCPUs (AMD EPYC)."]}